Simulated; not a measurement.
{"step": "TiCpCl3* + AlH(CH3)2* → TiCpCl2* + AlH(CH3)2Cl*", "abbreviations": {"Cp": "cyclopentadienyl, C5H5"}, "face": "Al₃Ti(110)", "about": "Part of a network of reactions for the thermal atomic layer deposition of Al3Ti on itself. The slab was cut from the crystal at rev-vdW-DF2's lattice (a = 3.833, c = 8.610 Å), and is 8.1 Å thick, with its lowest 57% of atoms held and Al outermost. In rev-vdW-DF2 it had the lowest surface energy of 23 endings of 9 low-index faces that aren't polar, each in its smallest cell, at chemical potentials midway between those of the film's equilibria with its two neighbouring solids. In rev-vdW-DF2's tests of this slab with Cl, CO and an adatom, a finer k-mesh than the energies' moved an energy of adsorption by up to 0.03 eV (1.9%), a wider cell (where the site was the same) by 0.007 eV (0.5%), and more held layers by 0.07 eV (4.5%), where the percentages are of those energies' mean size.", "method": "Plane-wave PAW DFT in our DFT code. rev-vdW-DF2 made the structures and vibrations, from starts that learned potentials proposed, and r²SCAN+rVV10, optB88-vdW and RPBE are single points on those structures. optB88-vdW is close kin to rev-vdW-DF2, so their agreement shows little, and RPBE has no dispersion, so it binds large fragments too weakly. A star marks what is adsorbed. Each fragment is alone in its cell on a clean face, where a film that grows is crowded and rough. Energies are electronic, with no zero-point energy unless they say so. The slab is Al88Ti24, with its lowest 64 atoms held, in a cell of 1.87 nm² by 27.5 Å, with a dipole correction. Its k-mesh is 2×2 shifted for structures and 2×2 shifted for energies, which are extrapolated from a Gaussian smearing of 0.2 eV. Each energy had a search for lower electronic states. rev-vdW-DF2's also tested for a magnet, and the other methods have spin only where it found one. Wavenumbers are with the slab held still, so by the reduced mass the stretch of a bond to one of its atoms is too low, by up to about half where that atom is much the lighter. Reactants and products are each at their lowest found, and apart, from runs that aren't among those timed here. For a metal complex that any cycle doses, a whole silane, H2, O2, O3 and N2O, that is only among the forms in which it lands from the gas. Atoms count as bonded within 1.22 times the sum of their covalent radii plus 0.1 Å, and hollows of different stacking aren't told apart.", "search": "The learned potential PET-MAD began 18 scans and 40 guesses with the bonds half made, and refined the lowest, which it also tried at 24 other places. Another learned potential climbed from 32 copies of the lowest tops. DFT tried 1 of the lowest paths, and a lower one may exist. Moves between sites and conformers are taken to be faster than the step. One calculator jumped between all these structures, which is the likely cause of any warning on its trajectory's energy.", "known_errors": ["Against 15 barriers of small molecules on Ru, Rh, Ir and NiAl, derived from measurements (three are those of functionals that match molecular beams, one of them RPBE), the mean absolute error was 0.41 eV (46% of the mean size) in rev-vdW-DF2, 0.50 (55%) in r²SCAN+rVV10, 0.35 (39%) in optB88-vdW and 0.16 (18%) in RPBE. On average rev-vdW-DF2 put the 7 from the gas 0.56 eV (77%) too low, the 5 splittings on the surface 0.29 eV (31%) too low and the 3 recombinations 0.28 eV (22%) too high. In rev-vdW-DF2, 29 differences between them of over 0.2 eV (0.87 on average) were 58% off, and 86% had the right sign. So rev-vdW-DF2 missed our pass mark (0.2 eV and 25%, with differences under 50% off and 85% right in sign). RPBE met it. Trends between faces are barely tested. No measured case had a halogen, a precursor or a large ligand, or was on Mo or a silicide.", "In all 26 whole reactions that were checked against tabulated enthalpies (of metal halides, carbonyls and RuO₄), all four methods put the way from the gaseous precursor to the film too far uphill, by a mean 1.6 to 1.9 eV a molecule (47% to 57% of the mean size). Their spread doesn't show this error, and how it's shared among the steps is unknown.", "A random 162 steps were searched again on PET-MAD alone, about three times as hard and from another seed. In rev-vdW-DF2 its top was over 0.1 eV lower (about 14% of a typical barrier) in 24, and that much higher in 11. Only 10 of the lower ones were converged saddles that lead to the products, and those were at most 0.5 eV lower.", "As a test of the program alone, VASP made r²SCAN+rVV10 single points on the same structures for 1099 steps of smaller fragments without spin. Its barriers differed from our DFT code's by a mean 0.004 eV (0.6% of their mean size), and by at most 0.03."], "outcome": "The top is a saddle that was converged on DFT's forces, with a negative curvature along its mode. DFT relaxations from its two sides gave the structures before and after it. Those could stop at 0.05 eV/Å, so either may be a shelf and no true minimum.", "top_above_the_reactants_eV": {"rev-vdW-DF2": 0.03, "r²SCAN+rVV10": 0.13, "optB88-vdW": 0.15, "RPBE": 0.86, "range": "0.83 eV, 284% of their mean size (0.12 eV without RPBE)"}, "reaction_energy_eV": {"rev-vdW-DF2": -0.98, "r²SCAN+rVV10": -0.99, "optB88-vdW": -0.87, "RPBE": -0.37, "range": "0.62 eV, 77% of their mean size (0.12 eV without RPBE)", "signs": "agree"}, "rates": {"about": "By transition-state theory, at kT/h over the highest in free energy of the top and the two sides, with no tunnelling, diffusion or count of equivalent paths. Where two fragments meet, a constant is per site, and is to be multiplied by both coverages. The adsorbate's atoms vibrate harmonically on a rigid slab, with imaginary modes and those under 50 cm⁻¹ raised to that, which understates the entropy of what is loosely bound.", "°C": [200, 300, 400], "forward": {"rev-vdW-DF2_zero_point_change_to_the_top_eV": 0.0, "rev-vdW-DF2_prefactor_over_the_top_at_300_°C_per_s": "9.8e+10", "log10_rate_constant_per_s": {"rev-vdW-DF2": [10.8, 10.8, 10.8], "r²SCAN+rVV10": [9.7, 9.9, 10.0], "optB88-vdW": [9.4, 9.7, 9.9], "RPBE": [1.9, 3.4, 4.6], "range": [8.9, 7.4, 6.2], "range_without_RPBE": [1.4, 1.1, 0.9]}}, "backward": {"rev-vdW-DF2_zero_point_change_to_the_top_eV": 0.01, "rev-vdW-DF2_prefactor_over_the_top_at_300_°C_per_s": "1.8e+12", "log10_rate_constant_per_s": {"rev-vdW-DF2": [1.4, 3.3, 4.6], "r²SCAN+rVV10": [0.3, 2.4, 3.9], "optB88-vdW": [1.4, 3.3, 4.6], "RPBE": [-0.9, 1.4, 3.0], "range": [2.3, 1.9, 1.6], "range_without_RPBE": [1.1, 0.9, 0.7]}}}, "in_rev-vdW-DF2": {"apart": {"TiCpCl3*": "Cl to 1 Al (×2)", "AlH(CH3)2*": "Al to 2 Al and 1 Ti; C to 1 Al; H to 1 Al", "AlH(CH3)2Cl*": "Al to 2 Al and 1 Ti; C to 1 Al; Cl to 1 Al; H to 1 Al and 1 Ti", "TiCpCl2*": "Ti to 4 Al and 1 Ti; Cl to 1 Al (×2)"}, "along_the_path": {"before": {"eV_against_the_top_on_the_structures_mesh": -0.02, "parting_Ti1–Cl12_Å": 2.73, "forming_Cl12–Al15_Å": 3.64, "bonded": "Ti to 3 Al and 1 Ti; Cl to 1 Al (×3); Al to 3 Al and 1 Ti; C to 1 Al; H to 1 Ti"}, "top": {"eV_against_the_top_on_the_structures_mesh": 0.0, "parting_Ti1–Cl12_Å": 3.09, "forming_Cl12–Al15_Å": 3.38, "bonded": "Ti to 3 Al and 1 Ti; Cl to 1 Al (×3); Al to 3 Al and 1 Ti; C to 1 Al; H to 1 Ti"}, "after": {"eV_against_the_top_on_the_structures_mesh": -0.34, "parting_Ti1–Cl12_Å": 3.97, "forming_Cl12–Al15_Å": 2.32, "bonded": "Ti to 3 Al and 1 Ti; Cl to 1 Al (×3); Al to 3 Al and 1 Ti; C to 1 Al; H to 1 Al and 1 Ti"}}, "at_the_top": {"bonds_to_the_slab_Å": {"Ti1–Al(s)": [2.85, 3.17, 3.23], "Ti1–Ti(s)": [3.27], "Cl12–Al(s)": [2.25], "Cl13–Al(s)": [2.3], "Cl14–Al(s)": [2.47], "Al15–Al(s)": [2.62, 2.8, 3.0], "Al15–Ti(s)": [2.72], "C20–Al(s)": [2.21], "H24–Ti(s)": [1.84]}, "own_bonds_Å": {"Ti1–C2": 2.38, "Ti1–C4": 2.44, "C2–C4": 1.42, "Ti1–C6": 2.44, "C4–C6": 1.41, "Ti1–C8": 2.38, "C6–C8": 1.42, "Ti1–C10": 2.37, "C2–C10": 1.43, "C8–C10": 1.41, "Ti1–Cl13": 2.6, "Ti1–Cl14": 2.44, "Al15–C16": 1.98, "Al15–C20": 2.17, "Al15–H24": 1.79}, "bader_charge_e": -2.05, "bader_charges_e": {"Ti1": 1.4, "C2": -0.18, "C4": -0.15, "C6": -0.11, "C8": -0.13, "C10": -0.13, "Cl12": -0.81, "Cl13": -0.79, "Cl14": -0.75, "Al15": 1.64, "C16": -0.71, "C20": -0.91}, "work_function_eV": {"clean": 4.31, "with_it": 4.14}, "d_band_centre_of_the_bonded_atoms_when_clean_eV": 1.23, "moment_of_the_cell_μB": 0.21, "largest_move_of_a_slab_atom_Å": 0.23, "wavenumbers_cm-1": "52i 40 50 58 62 82 88 100 108 119 123 133 141 163 176 181 183 190 201 235 240 264 277 284 294 306 339 393 449 551 584 587 606 610 644 677 792 794 812 826 830 882 903 996 1005 1013 1059 1059 1131 1173 1206 1247 1356 1369 1372 1375 1384 1392 1403 1421 1437 2897 2914 2955 2986 3000 3003 3083 3125 3140 3155 3166", "structure_Å": "Ti1 0.00 0.00 1.98; C2 -2.03 -0.57 3.08; H3 -2.66 -1.40 2.76; C4 -2.18 0.80 2.71; H5 -2.90 1.21 2.00; C6 -1.22 1.55 3.42; H7 -1.07 2.62 3.33; C8 -0.46 0.66 4.23; H9 0.38 0.93 4.86; C10 -0.98 -0.65 4.04; H11 -0.61 -1.55 4.52; Cl12 -0.26 -3.07 2.30; Cl13 1.36 2.21 2.17; Cl14 2.25 -0.79 2.46; Al15 0.54 -6.22 1.36; C16 -0.07 -7.11 3.01; H17 -0.51 -6.35 3.67; H18 -0.82 -7.90 2.87; H19 0.78 -7.57 3.55; C20 2.21 -5.15 2.24; H21 1.51 -4.89 3.05; H22 2.87 -5.97 2.57; H23 2.85 -4.25 2.18; H24 -0.61 -5.11 0.55; Ti(s) 0.23 -0.55 -1.23; Al(s) 2.60 0.08 0.17; Al(s) -2.14 -1.38 -0.01; Al(s) 0.50 2.03 0.05; Al(s) 0.00 -3.07 0.07; Ti(s) -0.31 -5.67 -1.17; Al(s) 1.84 -7.32 -1.11; Al(s) 2.29 -4.77 0.07; Al(s) -0.67 -8.30 -0.07"}}, "notes": ["TiCpCl3* is taken as it lands from the gas, with no full bond from its Ti to the slab. A form with one may be much lower, and may be the one in which it lands on another face.", "Whatever has over nine atoms other than H is in a wider cell than the rest. Each energy is taken against its own cell's clean slab."], "doubts": ["Some of these results are doubtful; see the notes after them."], "notes_on_the_results": {"doubts": ["TiCpCl3* has a moment in r²SCAN+rVV10 that differs from rev-vdW-DF2's by over 2 μB, so that energy may include the slab's own magnetism.", "TiCpCl2* has a moment in r²SCAN+rVV10 that differs from rev-vdW-DF2's by over 2 μB, so that energy may include the slab's own magnetism.", "The top has a moment in r²SCAN+rVV10 that differs from rev-vdW-DF2's by over 2 μB, so that energy may include the slab's own magnetism."]}, "run_times": ["a search for a fragment's poses with the learned potential PET-MAD (126 atoms): 794 s on 16 vCPUs (AMD EPYC).", "a search for a step's saddles with the learned potential PET-MAD (136 atoms): 5,149 s on 16 vCPUs (Intel Xeon).", "rev-vdW-DF2 search for a saddle and its ends in our DFT code, with the learned potential PET-MAD choosing the steps, 2 runs (136 atoms): 1,072 to 2,755 s each on 16 vCPUs (AMD EPYC, Intel Xeon).", "rev-vdW-DF2 relaxation of a slab in our DFT code (112 atoms): 39 s on 16 vCPUs (AMD EPYC).", "rev-vdW-DF2 single point on a slab in our DFT code, with a search for lower electronic states, 3 runs (112 to 136 atoms): 21 to 945 s each on 16 vCPUs (AMD EPYC, Intel Xeon).", "r²SCAN+rVV10 single point on a slab in our DFT code, with a search for lower electronic states, 2 runs (112 to 136 atoms): 121 to 5,062 s each on 16 vCPUs (AMD EPYC, Intel Xeon).", "optB88-vdW single point on a slab in our DFT code, with a search for lower electronic states, 2 runs (112 to 136 atoms): 41 to 224 s each on 16 vCPUs (AMD EPYC).", "RPBE single point on a slab in our DFT code, with a search for lower electronic states, 2 runs (112 to 136 atoms): 27 to 276 s each on 16 vCPUs (AMD EPYC, Intel Xeon).", "searches for saddles and their ends with a learned potential, and not DFT (136 atoms): 37 s on one shared H100.", "rev-vdW-DF2 force constants of an adsorbate by finite differences in our DFT code, 4 runs (136 atoms): 1,611 to 4,949 s each on 16 vCPUs (AMD EPYC, Intel Xeon)."]}